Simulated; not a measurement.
{"material": "amorphous Hf₅₆Al₂₄Y₂₀ oxynitride with 17% N", "nominal_atomic_percent": {"Al": 9.09, "Hf": 21.21, "N": 10.56, "O": 51.57, "Y": 7.57}, "how_its_cells_were_made": "The learned potential PET-MAD-S 1.6 cooled 6 melts of about 100 atoms (starting temperature 4400 to 4500 K) at 97 to 99 K/ps, with its pressure corrected to DFT's, to 45% of their starting temperature, and then to 300 K in a few ps. VASP, in r²SCAN+rVV10 without spin, then relaxed each glass's atoms and volume at 0 K. Springs kept the hot anions from pairing. So fast a quench leaves more disorder than a real glass has, and the composition may really crystallise or unmix.", "cell": "Number 2 of 6. One cell's values scatter about the glass's.", "atoms_in_the_cell": {"Al": 9, "Hf": 21, "N": 10, "O": 51, "Y": 7}, "structure": {"method": "A learned potential's quench, last relaxed in r²SCAN+rVV10 by our DFT code.", "cubic_cell_side_angstrom": 10.682, "positions_angstrom": {"Al": [[1.65, 6.79, 0.73], [1.26, 10.52, 8.93], [0.19, 2.06, 9.07], [9.56, 0.49, 3.69], [3.53, 6.17, 2.56], [7.14, 1.79, 5.16], [8.67, 3.16, 2.65], [10.1, 1.18, 0.66], [1.37, 7.75, 8.48]], "Hf": [[1.66, 4.47, 7.59], [6.93, 8.27, 6.6], [3.1, 4.27, 4.72], [8.85, 3.29, 6.84], [10.06, 5.19, 9.88], [0.03, 4.95, 4.88], [5.65, 3.11, 2.57], [1.19, 3.69, 2.16], [8.94, 8.33, 0.1], [4.4, 7.92, 10.41], [3.81, 9.86, 7.1], [0.82, 9.54, 1.75], [6.14, 10.15, 9.14], [5.29, 8.16, 3.9], [4.01, 4.22, 10.32], [6.85, 5.91, 1.6], [1.3, 1.69, 5.79], [8.82, 8.15, 3.82], [6.82, 5.18, 5.07], [3.36, 1.0, 0.13], [7.16, 5.67, 8.96]], "N": [[1.88, 5.63, 5.93], [5.01, 8.41, 8.53], [2.16, 2.58, 3.94], [7.02, 7.2, 4.46], [0.68, 1.02, 7.69], [7.25, 4.45, 3.13], [8.66, 4.18, 8.61], [0.16, 3.44, 6.37], [1.83, 5.29, 3.29], [5.1, 8.75, 5.87]], "O": [[2.83, 0.19, 5.61], [5.6, 1.82, 4.27], [9.79, 2.92, 1.1], [8.65, 8.89, 5.71], [0.25, 9.11, 8.66], [4.69, 9.87, 0.2], [8.28, 7.42, 1.83], [7.19, 9.28, 0.05], [2.49, 10.65, 1.74], [0.67, 5.28, 0.76], [6.63, 6.34, 7.12], [7.69, 9.49, 8.05], [10.65, 0.83, 2.35], [0.13, 9.06, 3.49], [2.27, 7.78, 2.17], [9.81, 10.09, 0.58], [7.38, 2.15, 1.76], [0.19, 7.85, 0.65], [6.84, 3.3, 6.09], [5.22, 0.57, 7.54], [10.2, 6.83, 4.51], [0.69, 3.68, 9.26], [2.97, 10.43, 9.01], [5.14, 7.07, 2.08], [5.17, 9.9, 3.09], [2.41, 7.71, 9.94], [2.39, 8.2, 7.06], [3.3, 5.88, 0.74], [0.63, 6.15, 8.52], [4.85, 4.82, 5.81], [8.83, 6.91, 9.36], [5.91, 4.05, 9.0], [10.15, 3.88, 3.33], [8.74, 4.93, 5.66], [3.74, 6.96, 4.31], [3.81, 2.42, 9.39], [9.32, 1.51, 9.67], [5.98, 6.53, 10.38], [2.87, 3.06, 6.6], [8.14, 5.06, 0.3], [2.7, 3.08, 0.87], [1.08, 1.0, 10.37], [8.51, 1.95, 4.04], [6.32, 1.15, 10.16], [4.68, 1.53, 1.68], [5.65, 4.16, 0.85], [10.5, 0.47, 5.17], [8.13, 1.3, 6.59], [8.27, 10.03, 3.17], [4.41, 4.61, 3.15], [3.43, 5.13, 8.52]], "Y": [[7.58, 2.85, 10.3], [9.53, 10.37, 7.1], [1.6, 7.54, 4.42], [3.6, 0.73, 3.54], [6.52, 0.04, 1.59], [4.91, 2.82, 7.45], [4.08, 6.64, 6.86]]}}, "density": {"method": "The volume that VASP's r²SCAN+rVV10 gave after the learned potential's quench.", "known_error": "It was 4% from the measured density (root mean square) in 45 oxide glasses and dense films.", "g_per_cm3": 7.59}, "thermal_conductivity": {"method": "Calculated by the harmonic theory of Allen and Feldman, in r²SCAN+rVV10 without spin, by our plane-wave PAW DFT code. That relaxed the cell's atoms again at its volume, to 0.003 eV/Å, and found its force constants by perturbation theory, at 500 eV and Γ. They were interpolated to 4×4×4 wavevectors, with the long-ranged forces of the Born charges. A mode's diffusivity sums its couplings to the others by the heat flux, and we gave that sum's delta function a Gaussian's standard deviation of 1.2 meV, which is four spacings of the lower half of the modes. The modes have Bose–Einstein statistics, and the structure is frozen at every temperature. Anharmonicity, the long free paths of sound waves, any electrons' heat and a film's interfaces are left out.", "known_error": "It usually reads low, and it failed its check on films. For about 55 bulk oxide glasses at room temperature, it gave a median 0.8 of the measured value, and 0.65 to 1.1 for eight in ten. About a quarter of those were measured as diffusivities, which we multiplied by our own heat capacities. For 19 oxide and nitride films the median was 0.8 too, but that range was 0.5 to 1.6, and it predicted the changes between one laboratory's films no better than assuming none. In–Zn and In–Ga–Zn oxides read 0.45 to 0.75, and no oxide of Hf or Zr could be checked. Other temperatures are nearly unchecked, and the cold values can be much lower still, as Si₃N₄'s was at 100 K.", "at_300_k_w_per_m_k": 0.818, "along_x_y_and_z_at_300_k_w_per_m_k": [0.817, 0.835, 0.803], "by_temperature_w_per_m_k": {"100 K": 0.385, "150 K": 0.543, "200 K": 0.664, "250 K": 0.753, "300 K": 0.818, "400 K": 0.9, "500 K": 0.946, "600 K": 0.974}}, "dielectric_response": {"method": "Perturbation theory in r²SCAN+rVV10 by our DFT code, on a shifted 2×2×2 mesh, with the ions' part from the harmonic modes at Γ. One soft mode can dominate that part in a cell.", "known_error": "These weren't themselves checked against measurements. In 356 oxide cells both constants were a median 2% above those of a method in VASP, whose static constant erred by about 25% against measured oxides. That one was 1.6 to 1.8 times too high for five of nine films with much La or Zr, and only 0.4 to 0.6 of the four highest measured constants, those of Nb₂O₅, SrTa₂O₆, LaLuO₃ and a bismuth borate.", "electronic_dielectric_constant": 4.43, "static_dielectric_constant": 18.6, "mean_born_charges_e": {"Al": 2.94, "Hf": 4.77, "N": -2.99, "O": -2.43, "Y": 3.9}}, "run_times": ["r²SCAN+rVV10 relaxation, perturbation theory with a field and Allen–Feldman sums in our DFT code (98 atoms): 710 s on 16 vCPUs (AMD EPYC)."]}